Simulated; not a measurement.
{"formula": "Y2MnSi2", "space_group": "C2/m", "property": "plasma frequency and Fermi velocity", "method": {"name": "r²SCAN", "program": "The DFT code and BoltzTraP2 26.3.1", "known_error": "In our tests on 28 metals, its plasma frequencies missed the measured ones by 13% in the median and were mostly too high, most of all in the magnets Fe and FeSn, at 1.7 and 2.6 times the measured."}, "notes": ["BoltzTraP2 interpolated the bands from 850 irreducible k-points. The sums over the Fermi surface are at 300 K, without spin–orbit coupling. The plasma frequency is Drude's, unscreened. All electrons are taken to have one mean free path λ, which isn't calculated. Correlations that make electrons heavier are left out.", "These are the figures of the magnetic order that is given, and can change much with that order.", "The remaining notes are on the crystal's structure and ground state.", "r²SCAN can give a metal moments that are too large, or that the real one lacks, and can choose the wrong order."], "caution": "Some of these results are doubtful; see the notes after them.", "structure": {"cell": {"a": 10.788, "b": 4.211, "c": 10.064, "beta": 117.93}, "sites": [["Y", "4i", 0.005, 0, 0.1777], ["Y", "4i", 0.1871, 0, 0.6068], ["Mn", "4i", 0.274, 0, 0.1305], ["Si", "4i", 0.3633, 0, 0.9367], ["Si", "4i", 0.4892, 0, 0.6154]], "relaxed_in": "r²SCAN", "starting_structure": "a calculated one, made by putting other elements into a structure from the Materials Project or the Crystallography Open Database and relaxing it with the learned potential PET-OMat"}, "values": {"plasma_frequency_eV": 0.7, "rms_fermi_velocity_1e5_m_per_s": 1.89, "resistivity_times_mean_free_path_1e-16_ohm_m2": 219, "lowest_plasma_frequency_eV": 0.55, "highest_plasma_frequency_eV": 0.91, "resistivity_times_mean_free_path_along_best_axis_1e-16_ohm_m2": 131, "resistivity_times_mean_free_path_along_worst_axis_1e-16_ohm_m2": 330}, "ground_state": {"method": "r²SCAN", "program": "dft", "energy_above_hull_meV_per_atom": 0, "magnetic_order": "antiferromagnetic"}, "notes_on_the_results": {"notes": ["The plasma frequency is 0.91 eV at 2° from the normal to the ab plane, 0.56 at 2° from a and 0.55 along b, with a root mean square of 0.70. On their own k-mesh, these sums have 0.10 states per eV and atom at the Fermi level.", "The resistivity times λ is 131 × 10⁻¹⁶ Ω m² at 4° from the normal to the ab plane, 328 at 4° from a and 330 along b, with a harmonic mean of 219.", "In this method it has few carriers, whose number rests on a slight overlap of the bands, so these figures are only rough."]}, "run_times": {"this_property": ["r²SCAN single point with band energies, 5 runs (10 atoms, 480 k-points, spin-polarised): from 46 s (bands at 124 k-points) to 86 s (bands at 850 k-points) on 16 vCPUs (AMD EPYC), summing to 5.3 min.", "BoltzTraP2, band interpolation and Boltzmann transport, 3 runs (10 atoms, 8 bands): from 3 s (124 irreducible k-points) to 5 s (850 irreducible k-points) on 4 vCPUs (Intel Xeon), summing to 12 s.", "Together these used 86 vCPU-minutes."]}}